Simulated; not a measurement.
{"material": "amorphous La₆₂Si₂₃Hf₉Al₆ oxide", "nominal_atomic_percent": {"Al": 2.26, "Hf": 3.38, "La": 23.31, "O": 62.41, "Si": 8.65}, "how_its_cells_were_made": "The learned potential PET-MAD-S 1.6 cooled 6 melts of about 102 atoms (starting temperature 3400 to 4400 K) at 75 to 97 K/ps, with its pressure corrected to DFT's, to 45% of their starting temperature, and then to 300 K in a few ps. VASP, in r²SCAN+rVV10 without spin, then relaxed each glass's atoms and volume at 0 K. Springs kept the hot anions from pairing. So fast a quench leaves more disorder than a real glass has, and the composition may really crystallise or unmix.", "cell": "Number 4 of 6. One cell's values scatter about the glass's.", "atoms_in_the_cell": {"Al": 2, "Hf": 4, "La": 24, "O": 65, "Si": 9}, "structure": {"method": "A learned potential's quench, last relaxed in r²SCAN+rVV10 by our DFT code.", "cubic_cell_side_angstrom": 11.651, "positions_angstrom": {"Al": [[5.45, 1.74, 0.91], [5.11, 6.6, 4.71]], "Hf": [[8.66, 11.2, 5.42], [4.12, 4.57, 1.9], [3.9, 6.94, 11.11], [1.81, 0.6, 9.89]], "La": [[10.36, 3.18, 10.29], [8.92, 11.24, 1.87], [3.24, 11.01, 2.07], [2.97, 4.57, 5.67], [9.31, 4.92, 7.55], [4.32, 0.47, 7.44], [7.41, 5.86, 10.7], [7.41, 5.21, 2.69], [10.9, 10.08, 7.62], [0.44, 1.76, 1.86], [7.89, 1.01, 8.53], [4.89, 3.25, 9.67], [8.89, 7.93, 4.76], [1.33, 5.56, 9.6], [6.93, 8.95, 8.42], [5.93, 1.9, 4.2], [6.16, 8.58, 1.24], [11.31, 4.95, 4.18], [10.25, 7.2, 1.01], [5.56, 9.75, 4.87], [3.27, 8.41, 7.57], [2.58, 7.69, 3.06], [11.62, 2.2, 7.07], [1.2, 9.12, 11.02]], "O": [[9.02, 1.04, 4.06], [5.35, 7.2, 7.93], [4.5, 9.25, 2.87], [10.4, 8.82, 2.76], [5.01, 9.87, 7.14], [3.74, 2.31, 5.28], [10.83, 6.53, 6.26], [7.74, 2.34, 10.57], [2.61, 5.65, 0.67], [9.84, 0.33, 6.89], [9.4, 6.11, 3.49], [2.05, 3.85, 2.3], [3.57, 10.96, 9.66], [8.53, 8.05, 10.11], [3.75, 5.28, 9.94], [1.89, 0.71, 6.27], [5.44, 5.41, 6.0], [11.57, 4.22, 8.39], [6.63, 4.91, 8.45], [5.83, 1.97, 8.01], [0.44, 5.96, 2.08], [2.95, 8.33, 0.74], [4.76, 1.04, 2.33], [1.0, 10.54, 9.1], [11.14, 11.34, 2.57], [0.51, 4.0, 0.16], [0.15, 1.53, 9.42], [9.33, 2.72, 8.26], [0.9, 8.53, 6.76], [2.64, 7.76, 9.73], [10.42, 9.45, 11.52], [4.93, 10.38, 0.28], [1.07, 3.63, 5.52], [6.17, 10.94, 9.48], [9.35, 5.25, 9.83], [10.63, 10.1, 4.94], [1.34, 6.59, 4.83], [5.68, 7.73, 10.7], [7.95, 6.93, 1.07], [7.93, 9.99, 0.19], [7.67, 6.68, 6.81], [10.46, 2.99, 3.07], [5.01, 1.09, 10.99], [8.28, 4.04, 0.78], [7.84, 10.11, 3.77], [1.96, 1.06, 3.5], [6.87, 0.25, 5.91], [9.08, 10.47, 9.37], [7.88, 3.32, 4.03], [7.16, 1.61, 1.43], [0.21, 7.06, 10.95], [5.14, 6.14, 1.17], [5.46, 3.82, 3.12], [3.94, 11.5, 4.79], [1.83, 6.2, 7.29], [3.01, 1.96, 8.97], [1.28, 9.61, 3.33], [9.94, 3.27, 5.57], [4.92, 3.37, 0.5], [6.57, 7.26, 3.99], [1.72, 0.33, 0.22], [8.43, 9.5, 6.58], [9.65, 1.67, 0.65], [3.89, 5.77, 3.69], [4.06, 7.87, 5.31]], "Si": [[4.96, 11.17, 10.53], [1.31, 4.88, 1.25], [6.25, 6.01, 7.31], [9.33, 2.63, 4.2], [11.36, 9.97, 3.46], [0.75, 6.98, 6.31], [9.01, 9.51, 10.7], [2.74, 1.01, 4.92], [8.19, 2.44, 0.47]]}}, "density": {"method": "The volume that VASP's r²SCAN+rVV10 gave after the learned potential's quench.", "known_error": "It was 4% from the measured density (root mean square) in 45 oxide glasses and dense films.", "g_per_cm3": 5.66}, "thermal_conductivity": {"method": "Calculated by the harmonic theory of Allen and Feldman, in r²SCAN+rVV10 without spin, by our plane-wave PAW DFT code. That relaxed the cell's atoms again at its volume, to 0.003 eV/Å, and found its force constants by perturbation theory, at 500 eV and Γ. They were interpolated to 4×4×4 wavevectors, with the long-ranged forces of the Born charges. A mode's diffusivity sums its couplings to the others by the heat flux, and we gave that sum's delta function a Gaussian's standard deviation of 0.92 meV, which is four spacings of the lower half of the modes. The modes have Bose–Einstein statistics, and the structure is frozen at every temperature. Anharmonicity, the long free paths of sound waves, any electrons' heat and a film's interfaces are left out.", "known_error": "It usually reads low, and it failed its check on films. For about 55 bulk oxide glasses at room temperature, it gave a median 0.8 of the measured value, and 0.65 to 1.1 for eight in ten. About a quarter of those were measured as diffusivities, which we multiplied by our own heat capacities. For 19 oxide and nitride films the median was 0.8 too, but that range was 0.5 to 1.6, and it predicted the changes between one laboratory's films no better than assuming none. In–Zn and In–Ga–Zn oxides read 0.45 to 0.75, and no oxide of Hf or Zr could be checked. Other temperatures are nearly unchecked, and the cold values can be much lower still, as Si₃N₄'s was at 100 K.", "at_300_k_w_per_m_k": 0.663, "along_x_y_and_z_at_300_k_w_per_m_k": [0.655, 0.673, 0.662], "by_temperature_w_per_m_k": {"100 K": 0.383, "150 K": 0.497, "200 K": 0.574, "250 K": 0.627, "300 K": 0.663, "400 K": 0.709, "500 K": 0.734, "600 K": 0.75}}, "dielectric_response": {"method": "Perturbation theory in r²SCAN+rVV10 by our DFT code, on a shifted 2×2×2 mesh, with the ions' part from the harmonic modes at Γ. One soft mode can dominate that part in a cell.", "known_error": "These weren't themselves checked against measurements. In 356 oxide cells both constants were a median 2% above those of a method in VASP, whose static constant erred by about 25% against measured oxides. That one was 1.6 to 1.8 times too high for five of nine films with much La or Zr, and only 0.4 to 0.6 of the four highest measured constants, those of Nb₂O₅, SrTa₂O₆, LaLuO₃ and a bismuth borate.", "electronic_dielectric_constant": 3.7, "static_dielectric_constant": 17.5, "mean_born_charges_e": {"Al": 2.65, "Hf": 4.58, "La": 4.08, "O": -2.31, "Si": 3.2}}, "run_times": ["r²SCAN+rVV10 relaxation, perturbation theory with a field and Allen–Feldman sums in our DFT code (104 atoms): 773 s on 16 vCPUs (AMD EPYC)."]}